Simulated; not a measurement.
{"property": "core-level binding energies and their shifts (XPS)", "surface": "bare Ru(0001)", "species": "Ru(C6H6)(chd) ((benzene)(1,3-cyclohexadiene)ruthenium), adsorbed whole. Its Ru is bonded to 4 Ru of the surface; 6 of its C are each bonded to 1 Ru of the surface; 1 of its C is bonded to 2 Ru of the surface; 1 of its H is bonded to 1 Ru of the surface. Within the adsorbate 6 Ru–C bonds opened.", "structure_from": "r²SCAN+rVV10 in our DFT code relaxed it, after a search with a learned potential. It's the lowest structure found in which the adsorbate stays whole, and its reactions, which may lead lower, weren't searched for. In that functional it lies at -4.02 eV from the clean slab and the free adsorbate.", "series": ["Core levels after adsorption of compounds of Ru on bare Ru(0001), changing the ligands", "Core levels after adsorption of Ru(C6H6)(chd) on the close-packed faces of bare metals, changing the metal", "Core levels after adsorption of Ru(C6H6)(chd) on the metals, nitrides and oxides that meet in selective deposition, changing the surface", "Core levels after adsorption of Ru(C6H6)(chd) on Ru(0001), changing how the surface is ended"], "slab": "The slab was cut from the bulk crystal, with 4 atomic layers. The lowest 2 are held at the bulk's places. Here its cell has 65 Ru, 12 C and 14 H in all, on 1.01 nm², which makes 0.99 of the added species per nm².", "definition": "A binding energy is the energy that takes one electron out of that atom's core shell, with the other electrons relaxed and the nuclei held, as in the main line of an X-ray photoelectron spectrum (XPS). It counts from the Fermi level. For a shift from a gas, the clean face's work function is added. A shift is this line less the other, so that a positive one is a higher binding energy. Its initial-state part is the change in the depth of the shell's Kohn–Sham level without a hole, and its final-state part is the rest, which is negative where the hole is better screened. Satellites, multiplets and vibrations are left out.", "method": "Plane-wave PAW DFT in VASP 6.6.1, in r²SCAN, RPBE and PBEsol, all on that one structure, with a cutoff of 450 eV, real-space projectors, Gaussian smearing of 0.15 eV, a shifted 3×3 mesh, and the Coulomb kernel cut off across the vacuum. The PAW files are Ru, C and H. Each energy is the difference of two self-consistent total energies, with and without the hole (ΔSCF). The hole is spherical and has no spin, and the rest of the core is frozen. The runs have no spin. The electron goes to the Fermi level. Our own classical correction, for a charge and its mirror image with the calculated dipole, takes out the repulsion of the hole's periodic images. Charges are Bader's, from critic2, and count the hole's own. They're only a rough guide to a shift, since a hole makes its atom's basin swell, and the border between two atoms of one element moves easily. So a species' gain of Bader electrons overstates what the hole draws from the slab, most of all where its atom is bonded to the surface. A bond here is a distance within about 0.4 Å of the sum of two covalent radii.", "scale": "The calculation gives only differences, so each functional is made to match one measured line of each element, which no shift depends on: Ru 3d5/2 at 280 eV from the Fermi level in ruthenium (as given by the X-Ray Data Booklet); C 1s at 290.84 eV in CH4 gas (as given by Wang and Chong, 2025).", "known_errors": "Our lab check was on faces of metals, clean and with atoms or small molecules. r²SCAN missed 19 measured shifts of the substrate's own top atoms by 0.07 eV on average, or 20% of their mean size (RPBE by 0.06 eV and PBEsol by 0.06 eV), and by 0.1 at most, and had the right sign in 15 of the 15 of 0.2 eV or more. It missed 34 binding energies by 0.20 eV on average, or 0.05% (RPBE by 0.26 eV and PBEsol by 0.27 eV), and by 0.7 at most. In a change of those from one species or surface to another it missed by 0.29 eV, or 23% of the changes' mean size. That met our own marks. It had no case like this one, with such a species on this sort of substrate, so these values' errors may be larger. A transition metal's own line in a compound is less sure: r²SCAN missed 6 measured shifts of Ti, Cr, Fe and Co between gases by 0.45 eV on average, or 18% (HSE06 by 0.30 eV). On the molecules by which we chose the PAW files, r²SCAN's shifts differed on average from those of all-electron PySCF, whose whole core relaxes, by 0.34 eV for Ru (5%; 3 molecules; 0.07 eV in the final-state part alone) and 0.05 eV for C (1%; 10 molecules; 0.03 eV in the final-state part alone). In tests on Al, Cu or Ru, a line moved by 0.02 eV on average and 0.07 at most with the holes twice as far apart, at the same coverage (6 holes, in PBEsol); by 0.01 eV on average and 0.02 at most with a finer k-mesh (6 holes, in PBEsol); by 0.04 eV on average and 0.14 at most with a cutoff of 600 eV and exact projectors (6 holes, in r²SCAN). At the top of a tall species the holes' distance moved one by 0.11 eV. No thicker slab of a metal was tested. No shift of a surface species from a free molecule was checked against measurements, and such a one also has the error of the face's vacuum level. The lines are for this coverage, and include the field of the species in the other cells. In three PBEsol tests outside metals, a quarter of the coverage moved a line by 0.14 to 0.37 eV, or 14 to 27% of the species' change to the vacuum level. A line also depends on its structure: bonds 0.02 Å shorter moved one molecule's Hf 4f by 0.22 eV.", "doubts_on_the_structure": ["It counts as whole, but has 7 Ru–C bonds stretched by over 18%, and so has gone part of the way to a reaction."], "not_calculated": "The lines of 2 further sorts of atom in or beside the species.", "substrate": {"about": "Its own lines are of a hole in a supercell of 96 atoms of the bulk crystal, at the slab's calculated lattice. The scales' crystals have lattices of their own, so even a pure metal's line can differ a little from the one that sets its scale.", "binding_energy_eV": {"Ru 3d5/2": {"r²SCAN": 279.99, "RPBE": 280.0, "PBEsol": 279.99}}, "clean_face's_work_function_eV": {"r²SCAN": 5.05, "RPBE": 4.87, "PBEsol": 5.17}, "work_function_with_the_species_in_r²SCAN_eV": 3.6}, "lines": [{"line": "Ru 3d5/2", "atom": "Ru1", "which_is": "Ru in Ru(C6H6)(chd), bonded to 3 C, and to 4 Ru of the surface", "atoms_like_it_with_itself": 1, "bond_lengths_ang": {"C": [2.09, 2.15, 2.16], "surface Ru": [2.24, 2.56, 2.78, 3.16]}, "height_over_the_clean_face's_outermost_heavy_atom_ang": 1.9, "binding_energy_eV": {"r²SCAN": 279.47, "RPBE": 279.47, "PBEsol": 279.46}, "shifts": [{"from": "the substrate's own line", "eV": {"r²SCAN": -0.52, "RPBE": -0.52, "PBEsol": -0.53}, "initial-state_part_in_r²SCAN_eV": -0.64, "final-state_part_in_r²SCAN_eV": 0.12}, {"from": "free Ru(C6H6)(chd)'s Ru bonded to 10 C", "eV": {"r²SCAN": -0.82, "RPBE": -0.95, "PBEsol": -0.7}, "initial-state_part_in_r²SCAN_eV": 1.88, "final-state_part_in_r²SCAN_eV": -2.7}], "in_r²SCAN": {"bader_charge_without_and_with_the_hole_e": [0.34, -0.02], "species'_gain_of_bader_electrons_with_the_hole": 1.14, "correction_for_the_hole's_images_already_included_eV": 0.0}}, {"line": "C 1s", "atom": "C2", "which_is": "C in Ru(C6H6)(chd), bonded to H and 2 C, and to 2 Ru of the surface", "atoms_like_it_with_itself": 1, "bond_lengths_ang": {"H": [1.12], "C": [1.44, 1.52], "surface Ru": [2.26, 2.47]}, "height_over_the_clean_face's_outermost_heavy_atom_ang": 2.0, "binding_energy_eV": {"r²SCAN": 284.52, "RPBE": 284.54, "PBEsol": 284.65}, "shifts": [{"from": "free Ru(C6H6)(chd)'s C bonded to H, 2 C and Ru (the one at 289.13 eV in r²SCAN, 1.43, 1.52 and 2.16 Å from its heavy neighbours)", "eV": {"r²SCAN": 0.45, "PBEsol": 0.47}, "initial-state_part_in_r²SCAN_eV": 2.85, "final-state_part_in_r²SCAN_eV": -2.4}], "in_r²SCAN": {"bader_charge_without_and_with_the_hole_e": [-0.2, -1.15], "species'_gain_of_bader_electrons_with_the_hole": 0.86, "correction_for_the_hole's_images_already_included_eV": 0.0}}, {"line": "C 1s", "atom": "C3", "which_is": "C in Ru(C6H6)(chd), bonded to H and 2 C, and to Ru of the surface", "atoms_like_it_with_itself": 6, "bond_lengths_ang": {"H": [1.09], "C": [1.42, 1.46], "surface Ru": [2.18]}, "height_over_the_clean_face's_outermost_heavy_atom_ang": 2.2, "binding_energy_eV": {"r²SCAN": 284.23, "RPBE": 284.23, "PBEsol": 284.32}, "shifts": [{"from": "free Ru(C6H6)(chd)'s C bonded to H, 2 C and Ru (the mean of 6 such atoms, at 290.33 eV in r²SCAN, which lie from 290.23 to 290.40)", "eV": {"r²SCAN": -1.05, "RPBE": -1.13, "PBEsol": -0.91}, "initial-state_part_in_r²SCAN_eV": 1.26, "final-state_part_in_r²SCAN_eV": -2.31}], "in_r²SCAN": {"bader_charge_without_and_with_the_hole_e": [-0.14, -1.23], "species'_gain_of_bader_electrons_with_the_hole": 0.88, "range_of_the_like_atoms'_initial-state_shifts_from_this_one_eV": [-0.44, 0.32], "correction_for_the_hole's_images_already_included_eV": 0.0}}, {"line": "C 1s", "atom": "C4", "which_is": "C in Ru(C6H6)(chd), bonded to H, 2 C and Ru", "atoms_like_it_with_itself": 3, "bond_lengths_ang": {"H": [1.09], "C": [1.43, 1.51], "Ru": [2.15]}, "height_over_the_clean_face's_outermost_heavy_atom_ang": 3.7, "binding_energy_eV": {"r²SCAN": 283.81, "RPBE": 283.85, "PBEsol": 283.96}, "shifts": [{"from": "free Ru(C6H6)(chd)'s C bonded to H, 2 C and Ru (the one at 289.13 eV in r²SCAN, 1.43, 1.52 and 2.16 Å from its heavy neighbours)", "eV": {"RPBE": -0.43, "PBEsol": -0.22}, "initial-state_part_in_r²SCAN_eV": 1.79, "final-state_part_in_r²SCAN_eV": -2.06}], "in_r²SCAN": {"bader_charge_without_and_with_the_hole_e": [-0.09, -1.14], "species'_gain_of_bader_electrons_with_the_hole": 0.92, "range_of_the_like_atoms'_initial-state_shifts_from_this_one_eV": [-0.05, 0.34], "correction_for_the_hole's_images_already_included_eV": -0.03}}, {"line": "C 1s", "atom": "C5", "which_is": "C in Ru(C6H6)(chd), bonded to 2 H and 2 C", "atoms_like_it_with_itself": 1, "bond_lengths_ang": {"H": [1.09, 1.1], "C": [1.51, 1.54]}, "height_over_the_clean_face's_outermost_heavy_atom_ang": 3.8, "binding_energy_eV": {"r²SCAN": 285.04, "RPBE": 285.05, "PBEsol": 285.06}, "shifts": [{"from": "free Ru(C6H6)(chd)'s C bonded to 2 H and 2 C", "eV": {"r²SCAN": 0.35, "RPBE": 0.19, "PBEsol": 0.38}, "initial-state_part_in_r²SCAN_eV": 2.23, "final-state_part_in_r²SCAN_eV": -1.88}], "in_r²SCAN": {"bader_charge_without_and_with_the_hole_e": [0.03, -1.02], "species'_gain_of_bader_electrons_with_the_hole": 0.8, "correction_for_the_hole's_images_already_included_eV": -0.06}}, {"line": "C 1s", "atom": "C6", "which_is": "C in Ru(C6H6)(chd), bonded to 2 H and 2 C", "atoms_like_it_with_itself": 1, "bond_lengths_ang": {"H": [1.09, 1.14], "C": [1.52, 1.54]}, "height_over_the_clean_face's_outermost_heavy_atom_ang": 2.6, "binding_energy_eV": {"r²SCAN": 284.85, "RPBE": 284.83, "PBEsol": 284.85}, "shifts": [{"from": "free Ru(C6H6)(chd)'s C bonded to 2 H and 2 C", "eV": {"r²SCAN": 0.16, "RPBE": -0.02, "PBEsol": 0.18}, "initial-state_part_in_r²SCAN_eV": 2.68, "final-state_part_in_r²SCAN_eV": -2.52}], "in_r²SCAN": {"bader_charge_without_and_with_the_hole_e": [0.01, -1.06], "species'_gain_of_bader_electrons_with_the_hole": 0.72, "correction_for_the_hole's_images_already_included_eV": -0.01}}, {"line": "Ru 3d5/2", "atom": "Ru7", "which_is": "surface Ru bonded to 9 Ru, and to 2 C and Ru of the species", "atoms_like_it_with_itself": 1, "bond_lengths_ang": {"Ru": "2.64 to 2.79", "species C": [2.19, 2.26], "species Ru": [3.16]}, "height_over_the_clean_face's_outermost_heavy_atom_ang": 0.2, "binding_energy_eV": {"r²SCAN": 279.72, "RPBE": 279.74, "PBEsol": 279.75}, "shifts": [{"from": "the substrate's own line", "eV": {"r²SCAN": -0.28, "RPBE": -0.25, "PBEsol": -0.24}, "initial-state_part_in_r²SCAN_eV": -0.29, "final-state_part_in_r²SCAN_eV": 0.01}], "in_r²SCAN": {"bader_charge_without_and_with_the_hole_e": [0.1, -0.19], "correction_for_the_hole's_images_already_included_eV": 0.0}}, {"line": "Ru 3d5/2", "atom": "Ru8", "which_is": "surface Ru bonded to H and 9 Ru", "atoms_like_it_with_itself": 1, "bond_lengths_ang": {"H": [1.93], "Ru": "2.56 to 2.74"}, "height_over_the_clean_face's_outermost_heavy_atom_ang": 0.0, "binding_energy_eV": {"r²SCAN": 279.73, "RPBE": 279.74, "PBEsol": 279.76}, "shifts": [{"from": "the substrate's own line", "eV": {"RPBE": -0.26, "PBEsol": -0.23}, "initial-state_part_in_r²SCAN_eV": -0.24, "final-state_part_in_r²SCAN_eV": -0.03}], "in_r²SCAN": {"bader_charge_without_and_with_the_hole_e": [0.03, -0.25], "correction_for_the_hole's_images_already_included_eV": 0.0}}, {"line": "Ru 3d5/2", "atom": "Ru9", "which_is": "surface Ru bonded to 9 Ru, and to C and Ru of the species", "atoms_like_it_with_itself": 1, "bond_lengths_ang": {"Ru": "2.61 to 2.87", "species C": [2.21], "species Ru": [2.78]}, "height_over_the_clean_face's_outermost_heavy_atom_ang": 0.1, "binding_energy_eV": {"r²SCAN": 279.66, "RPBE": 279.69, "PBEsol": 279.7}, "shifts": [{"from": "the substrate's own line", "eV": {"r²SCAN": -0.33, "RPBE": -0.3, "PBEsol": -0.29}, "initial-state_part_in_r²SCAN_eV": -0.31, "final-state_part_in_r²SCAN_eV": -0.02}], "in_r²SCAN": {"bader_charge_without_and_with_the_hole_e": [0.07, -0.24], "correction_for_the_hole's_images_already_included_eV": 0.0}}, {"line": "Ru 3d5/2", "atom": "Ru10", "which_is": "surface Ru bonded to 9 Ru, and to 2 C of the species", "atoms_like_it_with_itself": 2, "bond_lengths_ang": {"Ru": "2.65 to 2.76", "species C": [2.22, 2.32]}, "height_over_the_clean_face's_outermost_heavy_atom_ang": 0.1, "binding_energy_eV": {"r²SCAN": 279.64, "RPBE": 279.68, "PBEsol": 279.69}, "shifts": [{"from": "the substrate's own line", "eV": {"r²SCAN": -0.35, "RPBE": -0.32, "PBEsol": -0.3}, "initial-state_part_in_r²SCAN_eV": -0.35, "final-state_part_in_r²SCAN_eV": 0.0}], "in_r²SCAN": {"bader_charge_without_and_with_the_hole_e": [0.08, -0.21], "range_of_the_like_atoms'_initial-state_shifts_from_this_one_eV": [0.0, 0.06], "correction_for_the_hole's_images_already_included_eV": 0.0}}], "agreement_of_the_functionals": {"shifts_whose_sign_they_agree_on": 10, "shifts_whose_sign_they_disagree_on": 0, "other_shifts_within_0.1_eV_of_zero_in_one_or_more": 1, "their_mean_span": "0.13 eV, or 29% of the shifts' mean size"}, "clean_face's_top_atoms'_binding_energies_in_r²SCAN_eV": ["Ru bonded to 9 Ru, 0.0 Å deep: 279.65", "Ru bonded to 12 Ru, 2.0 Å deep: 280.16"], "structure": {"about": "In Å, with z along the outward normal. The atoms with lines are numbered, and the rest of the species and the slab's nearest atoms follow.", "cell_ang": [[10.788, 0.0, 0.0], [-5.394, 9.343, 0.0], [0.0, 0.0, 21.0]], "atoms": ["Ru1 0.00 0.00 0.00", "C2 0.71 -3.50 0.14", "C3 1.61 4.42 0.30", "C4 0.42 -1.10 1.79", "C5 1.68 -1.93 1.91", "C6 1.95 -2.85 0.71", "Ru7 -0.28 -2.64 -1.71", "Ru8 2.46 -2.57 -1.87", "Ru9 -0.31 2.13 -1.76", "Ru10 2.45 2.09 -1.73", "C 2.57 3.32 0.24", "C 2.13 1.97 0.47", "C 0.72 1.74 0.90", "C -0.25 2.74 0.35", "C 0.22 4.13 0.28", "H 1.95 5.38 0.66", "H 3.61 3.55 0.49", "H 2.87 1.29 0.89", "H 0.65 1.59 1.98", "H -1.24 2.66 0.79", "H -0.46 4.92 0.58", "C -0.59 -2.95 0.43", "C -0.71 -1.68 1.15", "H 1.57 -2.58 2.80", "H 2.55 -1.30 2.09", "H 2.52 -2.16 0.01", "H 2.67 -3.63 0.98", "H 0.73 -4.61 0.21", "H -1.41 -3.64 0.57", "H -1.72 -1.42 1.46", "H 0.23 -0.47 2.65", "Ru 1.08 -4.93 -1.85", "Ru 1.05 4.46 -1.81", "Ru 1.20 -0.30 -1.87", "Ru 3.76 4.38 -1.90", "Ru 3.79 -1.79 -3.91", "Ru -1.75 -0.28 -1.85", "Ru 2.44 -4.15 -3.91", "Ru 1.09 -1.81 -3.94", "Ru -1.60 2.86 -3.91", "Ru -1.61 4.42 -1.89", "Ru -0.25 -4.13 -3.89", "Ru 1.08 2.85 -3.90", "Ru 5.14 -2.54 -1.89", "Ru -2.99 2.08 -1.88", "Ru -0.26 0.52 -3.92", "Ru 3.80 -0.23 -1.88", "Ru 2.45 0.56 -3.94", "Ru 3.79 2.87 -3.94", "Ru -1.60 -1.80 -3.91", "Ru 5.14 2.05 -1.88", "Ru -2.99 -2.56 -1.89"]}, "run_times": ["the ground state of a slab in VASP, in PBEsol and then RPBE and then r²SCAN (91 atoms): 1,075 s on 16 vCPUs (AMD EPYC).", "a core hole of a slab in VASP, in PBEsol and then RPBE and then r²SCAN, 10 runs (91 atoms): 1,453 to 3,151 s each on 16 vCPUs (AMD EPYC, Intel Xeon)."]}